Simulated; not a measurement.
{"material": "amorphous Nb₀.₇Ba₀.₃O₂.₀₅ on Ge", "family": "amorphous insulators on silicon, germanium and other cubic channels", "design": {"channel": "Ge", "host": "Nb", "guest": "Ba", "share": 0.3, "nitrogen": 0}, "what": "one periodic stack of amorphous Nb₀.₇Ba₀.₃O₂.₀₅ and Ge(001), with two interfaces", "formula": "Ba12Nb28Ge88O98", "method": "A stack is periodic, with two abrupt interfaces on Ge(001), and has no native oxide, interlayer, hydrogen or fixed charge. The insulator has just enough extra anions to take the electrons of the faces' cut bonds. The insulator was melted and quenched between the faces by the learned potential PET-MAD, with every mass set to 25 u, under restraints that keep the channel whole, its back bonds free of anions, the anions apart and the film unpolarised. Then r²SCAN relaxed it for up to about eight steps at one k-point, with the channel's inner planes held, and lined up the two sides by the potentials at their atoms. The insulator's edges are medians over 6 cells of the glass alone, which PET-MAD quenched and r²SCAN relaxed. They are from PBE0 with 1/ε∞ of exact exchange, in one snapshot of PET-MAD's zero-point and 300 K vibrations. The channel's edges are HSE06's at r²SCAN's lattice, with the valence edge raised as spin–orbit coupling raises r²SCAN's. The code is our DFT code, but for the channel's lattice and spin–orbit shift and the glass's ε∞, which are VASP's.", "check_against_measurements": {"summary": "This method failed its check, against internal photoemission from one group on 12 channels and photoemission from seven groups on silicon. Between channels, a change in the insulator's conduction edge over the channel's valence edge was 0.68 eV off (root mean square), where 0.5 was allowed and predicting no change gives 0.70. A change of insulator was 0.69 eV off for electrons, against 0.64, and 0.87 for holes, against 0.92. Without silica, both were about twice as far off as predicting no change. Against internal photoemission, the conduction edges of insulators other than silica lay 0.5 eV too low on silicon, on average, and 0.5 eV too high on germanium. Barriers for holes were 0.7 eV too high on average, and Al₂O₃'s and HfO₂'s on silicon 0.9 to 2.3 eV too high. Nine of the alloy channels weren't compared, SiGe among them. The channel's gap, which the barrier for electrons subtracts, is unchecked, as are the density, the permittivity and the bonds.", "properties": {}}, "caveats": ["The potential feels no long-range field, and it sets where the ions near the interface end up, and so the interface's dipole. Melting eight pairs again in r²SCAN moved their mean barriers by up to 0.7 eV, and the standard errors leave that out.", "A stack has a gap if r²SCAN gives it over 0.3 eV at its one k-point. The others are averaged in, and the mean is unsound if they are the majority.", "By our own rule, a cell is partly crystallised if its cations' strongest Bragg peak is over half a perfect crystal's. Glassy ones have 0.15 to 0.4 of it, and some lie between.", "The hybrid's gaps of these glasses can miss those of real films by about 2 eV either way. Silica's is 9.9 eV against a measured 8.9 (Afanas'ev and Stesmans, 2000)."], "this_stack": {"electron_barrier_ev": 1.427, "hole_barrier_ev": 3.621, "r2scan_gap_at_one_k_point_ev": 0.792}, "mean_of_all_stacks": {"electron_barrier_ev": 1.734, "hole_barrier_ev": 3.314, "percent_with_a_gap": 100.0}, "partly_crystallised": false, "strongest_bragg_peak_of_the_cations": 0.199, "mean_atom_of_the_channel_faces": {"bonds_to_insulator_anions": 2.0, "bonds_to_insulator_cations": 0.0, "bonds_along_the_face": 0.0, "share_with_under_four_bonds": 0.0}, "largest_force_left_ev_angstrom": 0.326, "quench_ps": 13.8, "structure_from_learned_potential": {"lattice_angstrom": [[11.361, 0.0, 0.0], [0.0, 11.361, 0.0], [0.0, 0.0, 37.946]], "sites_fractional": [["Ge", 0.9731, 0.9865, 0.3745], ["Ge", 0.2625, 0.2769, 0.3744], ["Ge", 0.0239, 0.5064, 0.3741], ["Ge", 0.2215, 0.725, 0.3802], ["Ge", 0.5247, 0.0283, 0.3776], ["Ge", 0.7417, 0.2238, 0.372], ["Ge", 0.4781, 0.4733, 0.3766], ["Ge", 0.7692, 0.7789, 0.3746], ["Ge", 0.1311, 0.379, 0.3335], ["Ge", 0.3759, 0.1278, 0.3401], ["Ge", 0.1238, 0.8724, 0.3409], ["Ge", 0.3705, 0.6254, 0.3409], ["Ge", 0.6254, 0.3718, 0.339], ["Ge", 0.8725, 0.1174, 0.3328], ["Ge", 0.6225, 0.8828, 0.338], ["Ge", 0.8746, 0.6229, 0.3402], ["Ge", 0.0006, 0.25, 0.2993], ["Ge", 0.2496, 0.9996, 0.3026], ["Ge", 0.9995, 0.7495, 0.3014], ["Ge", 0.2554, 0.5057, 0.2988], ["Ge", 0.4989, 0.2496, 0.3006], ["Ge", 0.746, 0.9958, 0.2976], ["Ge", 0.4983, 0.7495, 0.3023], ["Ge", 0.7491, 0.5003, 0.3016], ["Ge", 0.125, 0.125, 0.262], ["Ge", 0.375, 0.375, 0.262], ["Ge", 0.125, 0.625, 0.262], ["Ge", 0.375, 0.875, 0.262], ["Ge", 0.625, 0.125, 0.262], ["Ge", 0.875, 0.375, 0.262], ["Ge", 0.625, 0.625, 0.262], ["Ge", 0.875, 0.875, 0.262], ["Ge", 0.0, 0.0, 0.2245], ["Ge", 0.25, 0.25, 0.2245], ["Ge", 0.0, 0.5, 0.2245], ["Ge", 0.25, 0.75, 0.2245], ["Ge", 0.5, 0.0, 0.2245], ["Ge", 0.75, 0.25, 0.2245], ["Ge", 0.5, 0.5, 0.2245], ["Ge", 0.75, 0.75, 0.2245], ["Ge", 0.125, 0.375, 0.1871], ["Ge", 0.375, 0.125, 0.1871], ["Ge", 0.125, 0.875, 0.1871], ["Ge", 0.375, 0.625, 0.1871], ["Ge", 0.625, 0.375, 0.1871], ["Ge", 0.875, 0.125, 0.1871], ["Ge", 0.625, 0.875, 0.1871], ["Ge", 0.875, 0.625, 0.1871], ["Ge", 0.0, 0.25, 0.1497], ["Ge", 0.25, 0.0, 0.1497], ["Ge", 0.0, 0.75, 0.1497], ["Ge", 0.25, 0.5, 0.1497], ["Ge", 0.5, 0.25, 0.1497], ["Ge", 0.75, 0.0, 0.1497], ["Ge", 0.5, 0.75, 0.1497], ["Ge", 0.75, 0.5, 0.1497], ["Ge", 0.125, 0.125, 0.1123], ["Ge", 0.375, 0.375, 0.1123], ["Ge", 0.125, 0.625, 0.1123], ["Ge", 0.375, 0.875, 0.1123], ["Ge", 0.625, 0.125, 0.1123], ["Ge", 0.875, 0.375, 0.1123], ["Ge", 0.625, 0.625, 0.1123], ["Ge", 0.875, 0.875, 0.1123], ["Ge", 0.0027, 0.001, 0.0746], ["Ge", 0.2446, 0.2579, 0.0752], ["Ge", 0.0016, 0.5006, 0.075], ["Ge", 0.2551, 0.7502, 0.073], ["Ge", 0.4992, 0.0011, 0.0738], ["Ge", 0.7494, 0.2494, 0.0747], ["Ge", 0.4969, 0.5041, 0.0749], ["Ge", 0.7432, 0.7578, 0.0767], ["Ge", 0.1324, 0.3916, 0.0353], ["Ge", 0.3698, 0.1317, 0.0402], ["Ge", 0.1363, 0.8835, 0.0372], ["Ge", 0.3868, 0.6333, 0.0341], ["Ge", 0.6241, 0.378, 0.0398], ["Ge", 0.879, 0.1314, 0.0375], ["Ge", 0.6214, 0.8741, 0.0355], ["Ge", 0.8725, 0.6324, 0.0437], ["Ge", 0.0184, 0.2489, 0.0006], ["Ge", 0.2312, 0.037, 0.0007], ["Ge", 0.9949, 0.758, 0.0086], ["Ge", 0.2802, 0.4957, 0.9959], ["Ge", 0.4792, 0.2709, 0.0049], ["Ge", 0.7721, 0.9834, 0.0022], ["Ge", 0.5407, 0.7238, 0.9957], ["Ge", 0.7413, 0.5192, 0.007], ["O", 0.412, 0.2424, 0.7221], ["O", 0.5176, 0.8196, 0.6066], ["O", 0.0566, 0.6658, 0.9774], ["O", 0.271, 0.7704, 0.4202], ["O", 0.0353, 0.1709, 0.7431], ["O", 0.0608, 0.8479, 0.9367], ["Nb", 0.9904, 0.8667, 0.823], ["Ba", 0.3194, 0.9251, 0.6373], ["O", 0.4443, 0.0122, 0.6901], ["Nb", 0.0742, 0.3834, 0.5642], ["O", 0.4544, 0.576, 0.6085], ["O", 0.8939, 0.8745, 0.9897], ["O", 0.8745, 0.8786, 0.3921], ["O", 0.6348, 0.1311, 0.3916], ["O", 0.4415, 0.8046, 0.78], ["O", 0.0669, 0.9519, 0.7841], ["O", 0.44, 0.9231, 0.998], ["O", 0.746, 0.5567, 0.4714], ["O", 0.0659, 0.4066, 0.849], ["O", 0.4236, 0.4503, 0.7738], ["Nb", 0.1681, 0.171, 0.6062], ["O", 0.9391, 0.5649, 0.8316], ["Nb", 0.1806, 0.3206, 0.8212], ["Ba", 0.7224, 0.0128, 0.7072], ["O", 0.836, 0.2584, 0.4071], ["O", 0.7491, 0.531, 0.6048], ["Nb", 0.3917, 0.8936, 0.9527], ["O", 0.5034, 0.9932, 0.9237], ["O", 0.2686, 0.4506, 0.7129], ["O", 0.1695, 0.2434, 0.41], ["O", 0.6033, 0.5519, 0.6661], ["O", 0.1346, 0.4748, 0.5302], ["O", 0.6939, 0.7414, 0.6414], ["O", 0.871, 0.4441, 0.8944], ["O", 0.8966, 0.8515, 0.6995], ["O", 0.9378, 0.0528, 0.9093], ["Nb", 0.4066, 0.0762, 0.7304], ["O", 0.5344, 0.696, 0.4786], ["O", 0.8687, 0.7801, 0.847], ["Nb", 0.7404, 0.1045, 0.8397], ["Ba", 0.6262, 0.8297, 0.8868], ["O", 0.1127, 0.6184, 0.3931], ["Ba", 0.5232, 0.4, 0.8335], ["O", 0.755, 0.0123, 0.9571], ["O", 0.8808, 0.8048, 0.7831], ["O", 0.0705, 0.9538, 0.8578], ["Nb", 0.9237, 0.2887, 0.6453], ["O", 0.5449, 0.5202, 0.4169], ["Ba", 0.9812, 0.4252, 0.733], ["O", 0.9984, 0.422, 0.4125], ["O", 0.6563, 0.4166, 0.547], ["Nb", 0.1058, 0.5895, 0.8507], ["O", 0.5354, 0.191, 0.9687], ["Nb", 0.5854, 0.8677, 0.7829], ["O", 0.9928, 0.2623, 0.4681], ["Nb", 0.7961, 0.6593, 0.815], ["O", 0.6482, 0.7459, 0.818], ["Nb", 0.3206, 0.3621, 0.749], ["O", 0.8839, 0.0316, 0.8285], ["Nb", 0.6816, 0.8697, 0.6037], ["O", 0.2498, 0.554, 0.954], ["O", 0.3107, 0.3165, 0.8476], ["O", 0.7017, 0.7321, 0.4148], ["Nb", 0.9112, 0.9143, 0.9361], ["O", 0.2672, 0.7867, 0.9796], ["O", 0.7877, 0.2495, 0.5941], ["O", 0.0623, 0.2278, 0.5532], ["O", 0.8124, 0.4553, 0.9703], ["O", 0.5186, 0.2308, 0.8968], ["Ba", 0.9227, 0.051, 0.5645], ["O", 0.0979, 0.8485, 0.6462], ["Nb", 0.8831, 0.7279, 0.7369], ["Ba", 0.3019, 0.2505, 0.9229], ["O", 0.5343, 0.0258, 0.7583], ["O", 0.9229, 0.6573, 0.6434], ["O", 0.002, 0.0746, 0.4116], ["Nb", 0.6317, 0.6246, 0.4464], ["O", 0.5147, 0.7649, 0.9514], ["O", 0.8206, 0.8097, 0.9157], ["Nb", 0.9466, 0.815, 0.651], ["O", 0.7928, 0.1803, 0.6604], ["O", 0.1187, 0.1386, 0.9887], ["O", 0.3008, 0.7992, 0.9155], ["O", 0.7319, 0.5092, 0.8346], ["Nb", 0.8706, 0.3966, 0.8381], ["O", 0.9938, 0.2961, 0.9558], ["Nb", 0.7834, 0.406, 0.5743], ["O", 0.1773, 0.4167, 0.779], ["Nb", 0.1342, 0.0969, 0.7701], ["O", 0.7383, 0.2485, 0.9312], ["O", 0.0314, 0.3057, 0.6781], ["O", 0.8927, 0.2354, 0.8623], ["O", 0.8255, 0.4203, 0.6661], ["O", 0.6385, 0.9923, 0.8193], ["O", 0.7005, 0.2583, 0.8283], ["Ba", 0.3857, 0.8697, 0.4613], ["O", 0.2684, 0.1586, 0.643], ["Ba", 0.9723, 0.4925, 0.4795], ["O", 0.2679, 0.216, 0.7789], ["O", 0.2555, 0.0168, 0.7413], ["O", 0.098, 0.7358, 0.8225], ["Ba", 0.2617, 0.6646, 0.7684], ["O", 0.7151, 0.7917, 0.5642], ["O", 0.1307, 0.1914, 0.8885], ["O", 0.3692, 0.3751, 0.3932], ["Nb", 0.1841, 0.7154, 0.9419], ["O", 0.8612, 0.9021, 0.6174], ["O", 0.0282, 0.6665, 0.738], ["Nb", 0.8565, 0.3569, 0.9337], ["O", 0.2495, 0.5568, 0.8338], ["O", 0.644, 0.9985, 0.6466], ["O", 0.1969, 0.0362, 0.5828], ["Ba", 0.3795, 0.3731, 0.6466], ["Nb", 0.5172, 0.6786, 0.6404], ["O", 0.7, 0.0622, 0.8857], ["O", 0.6428, 0.6106, 0.9847], ["O", 0.6801, 0.8294, 0.7462], ["Nb", 0.0145, 0.1135, 0.8682], ["Nb", 0.7671, 0.5715, 0.6571], ["O", 0.2825, 0.03, 0.9562], ["O", 0.0958, 0.1706, 0.8189], ["O", 0.4045, 0.7302, 0.6691], ["O", 0.474, 0.973, 0.4163], ["O", 0.1178, 0.6341, 0.8966], ["Nb", 0.0005, 0.2438, 0.4222], ["O", 0.9058, 0.3545, 0.7949], ["O", 0.8087, 0.6028, 0.7696], ["O", 0.0093, 0.1522, 0.6221], ["O", 0.8069, 0.6254, 0.7037], ["Nb", 0.6767, 0.1414, 0.6232], ["O", 0.9078, 0.4304, 0.5426], ["O", 0.9668, 0.3966, 0.6076], ["O", 0.3728, 0.3684, 0.9837], ["Nb", 0.6024, 0.136, 0.9246], ["Ba", 0.5693, 0.6218, 0.5473], ["O", 0.6929, 0.0312, 0.5825], ["O", 0.5481, 0.2293, 0.6274], ["O", 0.2074, 0.3399, 0.5957]]}, "structure_after_r2scan": {"lattice_angstrom": [[11.361, 0.0, 0.0], [0.0, 11.361, 0.0], [0.0, 0.0, 37.946]], "sites_fractional": [["Ge", 0.9733, 0.9861, 0.3718], ["Ge", 0.2624, 0.276, 0.3713], ["Ge", 0.0259, 0.5078, 0.3718], ["Ge", 0.2229, 0.7275, 0.378], ["Ge", 0.5257, 0.0243, 0.3759], ["Ge", 0.74, 0.2229, 0.3696], ["Ge", 0.4761, 0.4728, 0.3735], ["Ge", 0.7719, 0.7765, 0.3723], ["Ge", 0.1312, 0.3795, 0.3318], ["Ge", 0.3762, 0.1246, 0.3395], ["Ge", 0.1249, 0.8734, 0.3397], ["Ge", 0.3707, 0.6265, 0.3398], ["Ge", 0.6253, 0.3721, 0.3378], ["Ge", 0.8714, 0.1172, 0.3313], ["Ge", 0.6239, 0.8802, 0.3371], ["Ge", 0.8753, 0.6214, 0.3391], ["Ge", 0.0003, 0.2498, 0.2983], ["Ge", 0.25, 0.9996, 0.3012], ["Ge", 0.9998, 0.7497, 0.3006], ["Ge", 0.2562, 0.5066, 0.2976], ["Ge", 0.4983, 0.2483, 0.2999], ["Ge", 0.7453, 0.9946, 0.2966], ["Ge", 0.4988, 0.7491, 0.3009], ["Ge", 0.749, 0.5, 0.3004], ["Ge", 0.125, 0.125, 0.262], ["Ge", 0.375, 0.375, 0.262], ["Ge", 0.125, 0.625, 0.262], ["Ge", 0.375, 0.875, 0.262], ["Ge", 0.625, 0.125, 0.262], ["Ge", 0.875, 0.375, 0.262], ["Ge", 0.625, 0.625, 0.262], ["Ge", 0.875, 0.875, 0.262], ["Ge", 0.0, 0.0, 0.2245], ["Ge", 0.25, 0.25, 0.2245], ["Ge", 0.0, 0.5, 0.2245], ["Ge", 0.25, 0.75, 0.2245], ["Ge", 0.5, 0.0, 0.2245], ["Ge", 0.75, 0.25, 0.2245], ["Ge", 0.5, 0.5, 0.2245], ["Ge", 0.75, 0.75, 0.2245], ["Ge", 0.125, 0.375, 0.1871], ["Ge", 0.375, 0.125, 0.1871], ["Ge", 0.125, 0.875, 0.1871], ["Ge", 0.375, 0.625, 0.1871], ["Ge", 0.625, 0.375, 0.1871], ["Ge", 0.875, 0.125, 0.1871], ["Ge", 0.625, 0.875, 0.1871], ["Ge", 0.875, 0.625, 0.1871], ["Ge", 0.0, 0.25, 0.1497], ["Ge", 0.25, 0.0, 0.1497], ["Ge", 0.0, 0.75, 0.1497], ["Ge", 0.25, 0.5, 0.1497], ["Ge", 0.5, 0.25, 0.1497], ["Ge", 0.75, 0.0, 0.1497], ["Ge", 0.5, 0.75, 0.1497], ["Ge", 0.75, 0.5, 0.1497], ["Ge", 0.125, 0.125, 0.1123], ["Ge", 0.375, 0.375, 0.1123], ["Ge", 0.125, 0.625, 0.1123], ["Ge", 0.375, 0.875, 0.1123], ["Ge", 0.625, 0.125, 0.1123], ["Ge", 0.875, 0.375, 0.1123], ["Ge", 0.625, 0.625, 0.1123], ["Ge", 0.875, 0.875, 0.1123], ["Ge", 0.0027, 0.9989, 0.0745], ["Ge", 0.2436, 0.2574, 0.0753], ["Ge", 0.0015, 0.4999, 0.0753], ["Ge", 0.254, 0.7495, 0.0728], ["Ge", 0.5001, 0.9998, 0.0741], ["Ge", 0.7504, 0.2476, 0.0743], ["Ge", 0.497, 0.5025, 0.0748], ["Ge", 0.7451, 0.7547, 0.0766], ["Ge", 0.1281, 0.3879, 0.0349], ["Ge", 0.3701, 0.13, 0.0408], ["Ge", 0.1326, 0.8798, 0.0358], ["Ge", 0.3817, 0.6272, 0.0335], ["Ge", 0.6221, 0.3747, 0.0389], ["Ge", 0.8771, 0.1241, 0.0363], ["Ge", 0.6233, 0.8723, 0.036], ["Ge", 0.8704, 0.6265, 0.0427], ["Ge", 0.0205, 0.2391, 0.0014], ["Ge", 0.2385, 0.0299, 0.001], ["Ge", 0.9901, 0.753, 0.0076], ["Ge", 0.2773, 0.4854, 0.9952], ["Ge", 0.4755, 0.2674, 0.0044], ["Ge", 0.7713, 0.9759, 0.0009], ["Ge", 0.5346, 0.7247, 0.9976], ["Ge", 0.7352, 0.5172, 0.006], ["O", 0.405, 0.2261, 0.7184], ["O", 0.5057, 0.7832, 0.5939], ["O", 0.0412, 0.657, 0.9753], ["O", 0.2692, 0.7765, 0.4181], ["O", 0.0421, 0.1456, 0.7373], ["O", 0.0434, 0.8286, 0.9323], ["Nb", 0.9731, 0.8444, 0.8179], ["Ba", 0.3034, 0.9104, 0.6383], ["O", 0.4376, 0.0048, 0.6891], ["Nb", 0.0581, 0.3525, 0.5587], ["O", 0.4357, 0.543, 0.599], ["O", 0.8884, 0.8645, 0.9872], ["O", 0.877, 0.8765, 0.3893], ["O", 0.6334, 0.1304, 0.389], ["O", 0.4251, 0.7742, 0.7783], ["O", 0.0498, 0.9206, 0.7774], ["O", 0.4037, 0.9073, 0.9996], ["O", 0.7234, 0.5572, 0.4734], ["O", 0.0555, 0.3934, 0.849], ["O", 0.4095, 0.4193, 0.7745], ["Nb", 0.1508, 0.1469, 0.6025], ["O", 0.9331, 0.5464, 0.8264], ["Nb", 0.161, 0.2809, 0.8275], ["Ba", 0.6824, 0.9715, 0.6989], ["O", 0.8357, 0.2595, 0.4042], ["O", 0.7337, 0.5125, 0.596], ["Nb", 0.3719, 0.8749, 0.9529], ["O", 0.4903, 0.9804, 0.9247], ["O", 0.2387, 0.4255, 0.7186], ["O", 0.1675, 0.2435, 0.4066], ["O", 0.58, 0.5232, 0.6568], ["O", 0.1174, 0.449, 0.526], ["O", 0.6727, 0.7135, 0.6337], ["O", 0.8663, 0.4112, 0.8926], ["O", 0.8702, 0.8171, 0.6951], ["O", 0.9301, 0.0359, 0.905], ["Nb", 0.3919, 0.0588, 0.731], ["O", 0.5225, 0.703, 0.4736], ["O", 0.8552, 0.756, 0.8425], ["Nb", 0.7193, 0.0772, 0.8368], ["Ba", 0.6024, 0.8176, 0.8855], ["O", 0.1137, 0.6207, 0.3903], ["Ba", 0.5103, 0.3727, 0.835], ["O", 0.7503, 0.0006, 0.9554], ["O", 0.8666, 0.7679, 0.7787], ["O", 0.0576, 0.9292, 0.853], ["Nb", 0.8963, 0.2541, 0.6392], ["O", 0.5417, 0.5222, 0.4138], ["Ba", 0.9883, 0.3854, 0.7324], ["O", 0.997, 0.4229, 0.41], ["O", 0.6464, 0.3856, 0.5401], ["Nb", 0.0977, 0.5745, 0.8471], ["O", 0.5333, 0.1763, 0.9707], ["Nb", 0.5689, 0.8376, 0.7807], ["O", 0.9911, 0.2608, 0.4651], ["Nb", 0.7827, 0.6349, 0.8107], ["O", 0.6334, 0.7103, 0.815], ["Nb", 0.3103, 0.3277, 0.7497], ["O", 0.8714, 0.0022, 0.8247], ["Nb", 0.6672, 0.8408, 0.5955], ["O", 0.2348, 0.5376, 0.9532], ["O", 0.3035, 0.2833, 0.8468], ["O", 0.7087, 0.728, 0.413], ["Nb", 0.8955, 0.8983, 0.9332], ["O", 0.2496, 0.7677, 0.9776], ["O", 0.7681, 0.2187, 0.5881], ["O", 0.0509, 0.1955, 0.5482], ["O", 0.7982, 0.452, 0.9677], ["O", 0.4941, 0.2194, 0.8997], ["Ba", 0.9043, 0.0233, 0.5588], ["O", 0.0782, 0.8236, 0.6428], ["Nb", 0.8591, 0.6898, 0.7319], ["Ba", 0.2637, 0.2294, 0.9251], ["O", 0.5189, 0.9954, 0.7572], ["O", 0.9015, 0.6313, 0.638], ["O", 0.0007, 0.0737, 0.4093], ["Nb", 0.6235, 0.6281, 0.4434], ["O", 0.5063, 0.7627, 0.9527], ["O", 0.8027, 0.7987, 0.9117], ["Nb", 0.9271, 0.7884, 0.647], ["O", 0.7642, 0.1442, 0.6532], ["O", 0.138, 0.1488, 0.988], ["O", 0.2869, 0.7861, 0.9147], ["O", 0.7282, 0.4785, 0.8323], ["Nb", 0.8695, 0.3812, 0.8365], ["O", 0.9821, 0.2795, 0.9566], ["Nb", 0.7688, 0.3782, 0.5689], ["O", 0.166, 0.3519, 0.7818], ["Nb", 0.1315, 0.0598, 0.7642], ["O", 0.7264, 0.2341, 0.9299], ["O", 0.9958, 0.2748, 0.6739], ["O", 0.8676, 0.205, 0.8535], ["O", 0.7923, 0.3882, 0.6547], ["O", 0.6287, 0.9494, 0.8188], ["O", 0.6552, 0.2092, 0.8196], ["Ba", 0.3765, 0.8802, 0.4607], ["O", 0.2431, 0.1416, 0.6414], ["Ba", 0.9541, 0.4857, 0.4763], ["O", 0.2823, 0.1575, 0.7703], ["O", 0.2461, 0.9741, 0.7339], ["O", 0.0863, 0.717, 0.8182], ["Ba", 0.25, 0.6374, 0.7641], ["O", 0.7161, 0.7696, 0.5562], ["O", 0.1069, 0.1879, 0.8761], ["O", 0.3686, 0.3739, 0.39], ["Nb", 0.1669, 0.6967, 0.9399], ["O", 0.8408, 0.8772, 0.6137], ["O", 0.0043, 0.6298, 0.7315], ["Nb", 0.8441, 0.3409, 0.9347], ["O", 0.2373, 0.5374, 0.8286], ["O", 0.6096, 0.966, 0.6365], ["O", 0.1953, 0.0135, 0.581], ["Ba", 0.3693, 0.345, 0.6407], ["Nb", 0.4974, 0.6494, 0.6295], ["O", 0.6764, 0.0501, 0.8834], ["O", 0.6387, 0.6147, 0.9852], ["O", 0.6606, 0.7967, 0.7434], ["Nb", 0.9916, 0.0846, 0.8615], ["Nb", 0.7452, 0.544, 0.6501], ["O", 0.2728, 0.0191, 0.9546], ["O", 0.0927, 0.1311, 0.8126], ["O", 0.3859, 0.7044, 0.6584], ["O", 0.479, 0.9659, 0.4147], ["O", 0.1147, 0.6163, 0.8934], ["Nb", 0.9999, 0.243, 0.4192], ["O", 0.8941, 0.3299, 0.7934], ["O", 0.7865, 0.571, 0.7654], ["O", 0.9894, 0.1216, 0.6166], ["O", 0.7808, 0.5909, 0.6974], ["Nb", 0.6519, 0.1106, 0.6149], ["O", 0.8936, 0.3987, 0.5371], ["O", 0.9488, 0.3608, 0.6019], ["O", 0.3694, 0.36, 0.9813], ["Nb", 0.5835, 0.1228, 0.9252], ["Ba", 0.5702, 0.5983, 0.5377], ["O", 0.6779, 0.003, 0.5744], ["O", 0.5229, 0.1992, 0.6162], ["O", 0.1912, 0.3136, 0.5913]]}, "definitions": "The barrier for holes is the channel's valence edge less the insulator's, and that for electrons is the insulator's conduction edge less the channel's. By our own rule, the glass's valence edge passes over one filled level for every 20 anions, which in oxides usually puts it 0.2 to 0.7 eV under the highest, and with nitrogen can put it further. Its conduction edge passes over up to as many empty levels that are spread over fewer than ten atoms.", "run_times": ["r²SCAN and HSE06 on the channel's crystal in our DFT code (8 atoms): 44 s on 16 vCPUs (Intel Xeon).", "melt, quench and vibrations of the glass with PET-MAD, 6 runs (97 atoms): 1,991 to 2,211 s each on 4 vCPUs (AMD EPYC).", "r²SCAN relaxation of the glass in our DFT code, 6 runs (97 atoms): 237 to 617 s each on 16 vCPUs (AMD EPYC, Intel Xeon).", "levels of the glass in our DFT code, once with HSE06 and twice with dielectric-dependent PBE0, 6 runs (97 atoms): 329 to 655 s each on 16 vCPUs (AMD EPYC, Intel Xeon).", "melt and quench of the insulator on the channel with PET-MAD, 10 runs (226 atoms): 561 to 2,130 s each on 16 vCPUs (AMD EPYC, Intel Xeon).", "r²SCAN relaxation of the stack in our DFT code, 10 runs (226 atoms): 341 to 716 s each on 16 vCPUs (AMD EPYC, Intel Xeon)."]}